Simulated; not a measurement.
{"reaction": "BiCl2(NHMe) → BiCl2 + NHMe", "what": "Loss of NHMe from dichloro(methylamido)bismuth as a radical, in the gas", "ligands": {"NHMe": "methylamido"}, "about": "Each species is calculated as one uncharged molecule in vacuum, in its lowest form found, whatever its form in a real solid, liquid or vapour. Molecules are chosen to fill series, and some have never been made.", "series": ["Loss of NHMe from MCl2(NHMe) as a radical, in the gas", "Loss of X from BiCl2X as a radical, in the gas", "Loss of NHMe from Bi(NHMe)Z2 as a radical, in the gas"], "method": {"program": "The DFT code, in Gaussian basis sets, with all electrons and scalar relativity (X2C).", "structures": "Shapes, conformers and spins were searched with the learned potential OrbMol-v2. The lowest few of each spin were then relaxed in PBE0-D3(BJ), which also gave the harmonic vibrations. That used x2c-TZVPPall on C and H, and the energies' basis on other atoms.", "energies": "Single points on those structures, each with a search for lower electronic states, in x2c-TZVPPall (quadruple zeta from K on) with added diffuse functions, and with no counterpoise correction. Open shells are unrestricted, and so is a singlet where that lowers it. Each species has the spin that is lowest in ωB97M-V, which is the main method. ωB97M(2) is a double hybrid.", "CCSD(T)": "On restricted Hartree–Fock orbitals, in x2c-TZVPPall, plus MP2's change on going to x2c-QZVPPall with added diffuse functions. Hf to Hg instead have cc-pwCVTZ-PP and cc-pwCVQZ-PP, with core potentials. The valence is correlated, with any shells just under it, and the rest is frozen. It isn't extrapolated to a complete basis.", "thermal_terms": "An ideal gas at 1 bar, of rigid rotors with PBE0-D3(BJ)'s unscaled harmonic vibrations. The entropy of modes under about 100 cm⁻¹ is damped by Grimme's formula. Only one conformer counts, so entropies and free energies of floppy molecules are rough. All the methods share these terms, and the spin–orbit shift.", "charges_and_bond_orders": "Intrinsic charges and spin populations come from the DFT code's own form of intrinsic atomic orbitals, and bond orders are Wiberg–Mayer indices in similar orbitals.", "spin_orbit_coupling": "Its shift is that of self-consistent two-component PBE0, in a triple-zeta basis with spin–orbit core potentials on heavy atoms. A light degenerate radical has its first-order lowering instead, and a free F, Cl or Br atom has its hydride's shift plus that lowering (an atom's from the DFT code's built-in PBE atom)."}, "check_against_measurements": "This reaction counts as unchecked, as the check had too few cases like it. On 36 measured main-group bond enthalpies (nearly all to H, halogens or alkyls, and none of them to Ga or In), ωB97M-V is off by a mean of 10 kJ/mol (3.1%), and passes the marks that were set beforehand.", "check_of_the_search": "Of 139 random reactions that were searched again, with 2.5 times the effort and other random starts, 0 of 263 species and 2 of 32 saddles came out over 4 kJ/mol lower. The largest fall in a barrier was 41 kJ/mol (13%). The reaction enthalpies moved by a mean of 0.1 kJ/mol (0.04%). That leaves out 1 whose repeat hadn't ended.", "products_less_reactants": {"enthalpy_at_298_K_kJ_per_mol": {"ωB97M-V": 204.2, "PBE0-D3(BJ)": 201.5, "r²SCAN-D4": 194.4, "ωB97M(2)": 216.4, "CCSD(T)": 213.3}, "agreement": "The 5 values agree on its sign. They span 22 kJ/mol, or 11% of ωB97M-V's.", "its_parts_kJ_per_mol": {"ωB97M-V electronic energy": 234.5, "spin–orbit shift": -18.7, "PBE0-D3(BJ) zero-point energy": -13.0, "heating to 298 K": 1.5}, "PBE0-D3(BJ)_entropy_at_298_K_J_per_mol_K": 168, "ωB97M-V_Gibbs_energy_at_1_bar_kJ_per_mol": {"298 K": 154, "500 K": 119, "700 K": 84}, "D3(BJ)_dispersion's_part_of_PBE0's_value_kJ_per_mol": 11.0}, "the_broken_bond_in_PBE0-D3(BJ)": {"ligand": "NHMe", "distances_Å": {"Bi–N": 2.098}, "bond_order": 0.92, "relaxed_force_constant_N_per_m": 239, "ligand's_intrinsic_charge_e": -0.3, "ligand's_Bader_charge_e": -0.42, "electronic_energy_to_part_the_unrelaxed_fragments_kJ_per_mol": 236, "their_relaxation_afterwards_kJ_per_mol": {"the rest": -1, "the ligand": -4}}, "ceilings_on_the_rate": {"method": "A rough ceiling, as no path was searched: the equilibrium constant, times the rate at which the two products would rejoin if every collision of hard spheres 5 Å across did so, and at most kT/h. A barrier to rejoining, a change of spin or the need to line up makes the real rate lower, perhaps by powers of ten. It's the forward rate alone, in the high-pressure limit, so a small molecule at a reactor's pressure can be far slower, and a surface far faster. The rates aren't checked against measurements, and an error of 10 kJ/mol changes one 8-fold at 300 °C. The methods share their entropies, whose error can be tenfold too, and isn't in the spread.", "200 °C": {"log10_of_the_rate_per_s": {"ωB97M-V": -3.8, "PBE0-D3(BJ)": -3.5, "r²SCAN-D4": -2.7, "ωB97M(2)": -5.1, "CCSD(T)": -4.8}, "spread_across_methods_in_powers_of_ten": 2.4, "in_ωB97M-V": {"set_by": "the products' parting", "ΔH_kJ_per_mol": 203, "log10_of_the_prefactor_of_exp(−ΔH/RT)_per_s": 18.6}}, "300 °C": {"log10_of_the_rate_per_s": {"ωB97M-V": 0.2, "PBE0-D3(BJ)": 0.4, "r²SCAN-D4": 1.0, "ωB97M(2)": -1.0, "CCSD(T)": -0.7}, "spread_across_methods_in_powers_of_ten": 2.0, "in_ωB97M-V": {"set_by": "the products' parting", "ΔH_kJ_per_mol": 201, "log10_of_the_prefactor_of_exp(−ΔH/RT)_per_s": 18.5}}, "400 °C": {"log10_of_the_rate_per_s": {"ωB97M-V": 2.9, "PBE0-D3(BJ)": 3.1, "r²SCAN-D4": 3.7, "ωB97M(2)": 2.0, "CCSD(T)": 2.2}, "spread_across_methods_in_powers_of_ten": 1.7, "in_ωB97M-V": {"set_by": "the products' parting", "ΔH_kJ_per_mol": 200, "log10_of_the_prefactor_of_exp(−ΔH/RT)_per_s": 18.4}}}, "species": [{"species": "BiCl2(NHMe)", "name": "dichloro(methylamido)bismuth", "formula": "CH4BiCl2N", "spin": "singlet", "starts_relaxed": {"by the learned potential": 24, "by DFT, until clearly higher": 2}, "in_PBE0-D3(BJ)": {"bonds_to_the_centre": [{"ligand": "Cl", "count": 1, "distances_Å": {"Bi–Cl": 2.437}, "bond_order": 0.83, "relaxed_force_constant_N_per_m": 187, "ligand's_intrinsic_charge_e": -0.41}, {"ligand": "Cl", "count": 1, "distances_Å": {"Bi–Cl": 2.465}, "bond_order": 0.76, "relaxed_force_constant_N_per_m": 171, "ligand's_intrinsic_charge_e": -0.44}, {"ligand": "NHMe", "count": 1, "distances_Å": {"Bi–N": 2.098}, "bond_order": 0.92, "relaxed_force_constant_N_per_m": 239, "ligand's_intrinsic_charge_e": -0.3}], "angles_degrees": {"Cl–Bi–Cl": [100], "Cl–Bi–N": [93, 99]}, "centre's_charge_e": {"intrinsic": 1.15, "Bader": 1.54}, "dipole_moment_D": 3.27, "highest_filled_level_eV": -7.31, "orbital_gap_eV": 5.39, "zero_point_energy_kJ_per_mol": 146.2, "entropy_at_298_K_J_per_mol_K": 396, "strongest_harmonic_infrared_bands_[cm⁻¹,km/mol]": [[309, 72], [332, 45], [493, 82], [1099, 65], [3015, 54]], "atoms_Å": "Bi 0.000 0.000 0.000; Cl 0.957 1.808 1.324; Cl -0.773 -1.480 1.813; C 1.938 -2.320 -0.497; N 1.874 -0.875 -0.352; H 1.209 -2.654 -1.240; H 1.744 -2.871 0.430; H 2.924 -2.609 -0.872; H 2.550 -0.530 0.318"}}, {"species": "BiCl2", "name": "bismuth dichloride", "formula": "BiCl2", "spin": "doublet", "⟨S²⟩_in_ωB97M-V": 0.753, "starts_relaxed": {"by the learned potential": 8, "by DFT, until clearly higher": 3}, "in_PBE0-D3(BJ)": {"bonds_to_the_centre": [{"ligand": "Cl", "count": 2, "distances_Å": {"Bi–Cl": 2.427}, "bond_order": 0.91, "relaxed_force_constant_N_per_m": 201, "ligand's_intrinsic_charge_e": -0.38}], "angles_degrees": {"Cl–Bi–Cl": [99]}, "centre's_charge_e": {"intrinsic": 0.76, "Bader": 1.06}, "centre's_intrinsic_spin_population": 0.92, "dipole_moment_D": 3.56, "highest_filled_level_eV": -6.25, "orbital_gap_eV": 2.89, "zero_point_energy_kJ_per_mol": 4.7, "entropy_at_298_K_J_per_mol_K": 319, "strongest_harmonic_infrared_bands_[cm⁻¹,km/mol]": [[106, 2], [327, 71], [347, 27]], "atoms_Å": "Bi 0.000 0.000 0.000; Cl 1.203 -1.969 0.754; Cl -2.207 -0.580 0.827"}}, {"species": "NHMe", "name": "methylaminyl radical", "formula": "CH4N", "smiles": "C[NH]", "spin": "doublet", "⟨S²⟩_in_ωB97M-V": 0.754}], "run_times": ["search over shapes, conformers and spins, with the learned potential OrbMol-v2, 3 runs (3 to 9 atoms): 9 to 34 s each on 4 vCPUs (AMD EPYC).", "PBE0-D3(BJ) relaxations and vibrations, in the DFT code, 3 runs (3 to 9 atoms): 23 to 483 s each on 4 vCPUs (AMD EPYC).", "single points in four functionals, with PBE0's charges and bond orders, in the DFT code, 3 runs (3 to 9 atoms): 20 to 87 s each on 4 vCPUs (AMD EPYC).", "PBE0 single points without and with spin–orbit coupling, in the DFT code, 3 runs (3 to 9 atoms): 8 to 20 s each on 4 vCPUs (AMD EPYC).", "CCSD(T) in a triple-zeta basis, and MP2 in a quadruple-zeta one, in the DFT code (9 atoms): 38 s on 16 vCPUs (AMD EPYC).", "CCSD(T) in a triple-zeta basis, and MP2 in a quadruple-zeta one, in the DFT code (3 atoms): 29 s on 8 vCPUs (AMD EPYC).", "CCSD(T) in a triple-zeta basis, and MP2 in a quadruple-zeta one, in the DFT code (6 atoms): 11 s on 4 vCPUs (AMD EPYC).", "PBE0-D3(BJ) single points of the two unrelaxed fragments, in the DFT code (3 atoms): 14 s on 4 vCPUs (AMD EPYC)."]}